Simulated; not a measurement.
{"material": "amorphous SiO₂/largely crystalline HfO₂ with an oxide layer of 75% Ac and 25% Sr", "family": "dipole layers between amorphous silica and largely crystalline hafnia", "design": {"dopant": "Ac", "codopant": "Sr", "share": 25}, "added_cations_1e14_per_cm2": {"Ac": 5.44, "Sr": 1.81}, "method": "Learned potentials made this structure. NEP89 quenched the two films, and PET-MAD relaxed them, and then, with every mass set to 25 u, melted the middle of the stack at 5000 K, held it at 3200 K for 4.5 ps, cooled it to 1400 K in 9 ps and then to 100 K, and relaxed it. r²SCAN at 500 eV (PAW, Γ point, dipole correction) then relaxed it for up to 12 steps, towards 0.12 eV/Å. Atoms tagged 0 stayed where the potentials put them, and those tagged 2 moved as one body. The undoped stacks' and crystalline oxides' values were calculated beforehand in the DFT code, with the same PAW files. A threshold shift is the vacuum step of a blank, which is the same stack with a layer of HfO₂, less this stack's.", "check_against_measurements": "This method missed its check: for six elements, differences between mean shifts were 0.32 V off, where 0.25 was allowed and predicting no change gives 0.44. That supports a large change's direction, and not its size. The other quantities are unchecked. No measured shift was compared for Ac. Measured with Sr alone, in other stacks: the most negative of five caps of unknown dose (Kirsch et al., Applied Physics Letters, 2008), whose shifts were 0.25 to 0.6 V in size (Sivasubramani et al., VLSI Symposium 2007).", "limits": "There is no silicon channel, gate metal or fixed charge, and the layer was put at the interface by hand. The potentials have no explicit long-range electrostatics. PET-MAD's energies favour large dipoles more than r²SCAN's do, so it probably exaggerates differences between layers. The slab's free faces can set its gap. The melt's height is fixed by an assumed volume for each oxide, which the added thickness mostly repeats.", "note": "This is one small glass. Its step scatters from glass to glass by 0.6 to 1.2 V, depending on the layer, so only the mean of many is a prediction. A state's shares are as the DFT code divides it among the atoms, and another division would give other shares.", "zero_of_the_shifts": "The blank only adds HfO₂ to HfO₂, which should shift nothing, yet its vacuum step lies 0.26 ± 0.05 V from that of the stack with no layer, for an unknown cause. So the zero of these shifts is unsure by about that much, and those from the blank were mostly more negative than the measured ones.", "threshold_shift_of_all_cells_V": {"mean": -0.721, "standard_error": 0.079, "cells": 128, "mean_from_the_stack_with_no_layer": -0.456}, "r2SCAN": {"vacuum_step_hafnia_less_silica_eV": -0.154, "slab_gap_eV": 4.206, "highest_filled_state_shares": {"O": 0.87, "Si": 0.01, "Hf": 0.01, "Sr": 0.0, "Ac": 0.11}, "lowest_empty_state_shares": {"O": 0.59, "Si": 0.11, "Hf": 0.22, "Sr": 0.01, "Ac": 0.06}, "threshold_shift_V": -1.136, "largest_force_left_eV_per_angstrom": 0.058, "dopants": {"Ac": {"effective_coordination_number": 5.62, "oxygen_bond_angstrom": 2.533, "share_of_its_oxygens_on_Si": 0.5, "share_of_its_oxygens_on_Hf": 0.54}, "Sr": {"effective_coordination_number": 5.19, "oxygen_bond_angstrom": 2.553, "share_of_its_oxygens_on_Si": 0.45, "share_of_its_oxygens_on_Hf": 0.45}}, "Si_O_Si_bridges": 42, "oxygens_on_one_Si": 12, "O_O_bonds": 0}, "structure_from_the_learned_potentials": {"cell_angstrom": [10.5, 10.5, 29.0], "elements": "O O O Si O Si Si Si Si O O O Si O O Si O O Si O Si O O Si O Si O Si O Si O O O O O Si O O Si O Si O O O O O O Si O O O O O O O Si O Si Si Si Si O Si O O O O O Si O O O O Hf O Hf Hf O O O O O O O O O Hf Hf O O O Hf O Hf O O O O Hf O Hf O O O Hf O Hf Hf O O O O Hf Hf Hf O Hf Hf O Hf O O O Hf Hf Hf O O O Hf O Hf O O O O O O O O Hf O O O O O O Sr O Ac Ac O O Ac Ac Sr Ac O O O O O Ac", "tags": "1010011110010111110000110000100011111101010100100001000111101011010101002212212212222111212111222221221121112122122111121111221212211121211112221111111111111111111", "positions_angstrom": [[2.287, 5.124, 10.418], [8.64, 5.703, 7.425], [2.078, 9.711, 8.886], [5.654, 4.928, 6.615], [6.681, 10.021, 8.724], [5.348, 0.281, 8.37], [2.467, 5.656, 11.958], [8.998, 4.247, 13.624], [1.408, 4.705, 9.123], [6.353, 4.644, 8.061], [8.553, 8.902, 7.306], [3.87, 6.426, 12.129], [1.719, 0.686, 8.406], [10.069, 10.081, 12.091], [7.749, 5.396, 13.474], [9.136, 0.312, 10.994], [4.43, 9.674, 7.58], [3.067, 10.277, 11.656], [2.967, 1.622, 5.836], [2.766, 3.223, 5.525], [8.082, 9.222, 8.804], [2.188, 3.916, 7.894], [7.6, 8.169, 10.007], [2.378, 1.285, 11.359], [8.873, 7.211, 5.277], [7.969, 4.474, 8.271], [9.904, 9.843, 5.265], [2.728, 4.519, 6.479], [1.314, 1.58, 12.513], [0.227, 0.651, 5.806], [0.451, 7.987, 6.647], [4.494, 1.259, 5.343], [9.228, 1.929, 10.829], [9.255, 10.117, 9.512], [8.195, 4.308, 9.876], [3.362, 8.846, 8.487], [1.712, 1.455, 9.853], [5.542, 9.098, 11.758], [8.563, 2.838, 5.884], [1.324, 6.557, 12.661], [8.208, 5.837, 5.854], [4.687, 0.486, 9.848], [2.876, 1.287, 7.431], [8.406, 2.862, 14.094], [8.455, 3.114, 7.497], [5.592, 3.574, 5.749], [5.332, 3.786, 12.884], [9.53, 8.482, 6.093], [0.432, 0.506, 7.422], [6.58, 5.996, 5.806], [1.726, 0.815, 5.144], [8.147, 6.98, 15.504], [4.114, 5.325, 6.74], [0.811, 6.047, 8.433], [7.326, 1.817, 5.468], [7.154, 8.912, 11.474], [5.789, 7.21, 14.378], [4.352, 9.715, 10.842], [6.958, 6.18, 14.726], [1.43, 6.865, 7.181], [3.828, 3.217, 12.947], [1.761, 5.754, 6.03], [9.455, 3.507, 10.646], [0.193, 3.791, 9.663], [8.563, 4.352, 5.198], [2.591, 4.33, 12.962], [5.712, 1.647, 7.582], [4.058, 8.43, 9.886], [5.797, 2.002, 6.011], [7.8, 7.932, 12.534], [2.737, 7.598, 7.811], [9.898, 2.016, 5.502], [8.305, 3.107, 22.042], [9.778, 10.106, 23.427], [7.105, 8.289, 20.21], [9.78, 3.106, 23.427], [1.941, 8.356, 22.324], [6.552, 6.404, 17.904], [0.574, 4.854, 23.794], [3.054, 6.606, 22.039], [3.586, 2.344, 11.589], [5.775, 6.608, 21.845], [8.633, 1.358, 23.855], [3.382, 4.856, 23.853], [8.303, 6.61, 22.043], [4.617, 4.475, 19.454], [6.154, 3.093, 19.664], [0.456, 0.313, 13.844], [0.574, 8.357, 23.798], [1.159, 6.951, 18.072], [5.774, 10.107, 21.846], [4.741, 10.251, 19.933], [4.397, 8.23, 19.91], [0.14, 6.927, 19.741], [0.528, 3.106, 21.839], [5.822, 1.356, 23.802], [3.056, 3.107, 22.039], [8.634, 8.359, 23.856], [4.528, 3.105, 23.429], [3.001, 10.114, 18.884], [7.192, 1.358, 22.331], [3.381, 1.357, 23.852], [6.072, 10.049, 18.566], [3.633, 8.628, 16.564], [7.193, 4.857, 22.329], [8.387, 10.115, 17.527], [5.719, 6.647, 19.711], [0.897, 10.257, 19.595], [0.525, 10.105, 21.84], [7.016, 4.875, 20.222], [0.526, 6.607, 21.84], [8.635, 4.859, 23.854], [8.058, 10.061, 19.481], [7.19, 8.358, 22.332], [1.943, 4.855, 22.324], [1.746, 1.606, 20.205], [2.906, 8.016, 18.353], [2.999, 3.206, 19.268], [9.221, 2.679, 17.24], [4.525, 10.106, 23.43], [1.685, 8.314, 20.199], [5.495, 0.3, 15.528], [9.757, 5.025, 19.387], [4.853, 4.968, 17.17], [1.942, 1.357, 22.323], [9.779, 6.607, 23.427], [9.73, 8.742, 19.624], [5.823, 4.856, 23.799], [3.517, 5.546, 15.71], [4.526, 6.605, 23.429], [5.778, 3.106, 21.845], [9.838, 0.85, 16.755], [6.417, 3.449, 17.695], [1.233, 3.087, 18.13], [3.381, 8.356, 23.851], [4.471, 1.814, 19.691], [0.574, 1.357, 23.795], [7.125, 1.311, 20.227], [4.084, 6.453, 18.27], [9.752, 1.072, 19.558], [0.055, 3.109, 19.698], [3.053, 10.107, 22.04], [8.302, 10.108, 22.043], [5.822, 8.356, 23.804], [3.634, 3.305, 17.269], [9.579, 4.238, 12.08], [1.767, 4.541, 20.219], [3.1, 0.527, 16.504], [10.056, 4.924, 14.652], [1.768, 3.836, 15.576], [6.219, 2.389, 14.935], [7.621, 10.466, 11.492], [3.659, 2.486, 14.397], [3.381, 7.543, 14.349], [6.486, 8.962, 16.438], [6.072, 5.706, 11.581], [9.875, 7.598, 13.644], [1.322, 9.111, 14.239], [0.803, 10.306, 17.62], [0.955, 1.494, 15.444], [9.317, 10.468, 14.971], [6.376, 4.942, 15.62], [8.47, 4.911, 17.295]]}, "structure_after_r2SCAN": {"cell_angstrom": [10.5, 10.5, 29.0], "elements": "O O O Si O Si Si Si Si O O O Si O O Si O O Si O Si O O Si O Si O Si O Si O O O O O Si O O Si O Si O O O O O O Si O O O O O O O Si O Si Si Si Si O Si O O O O O Si O O O O Hf O Hf Hf O O O O O O O O O Hf Hf O O O Hf O Hf O O O O Hf O Hf O O O Hf O Hf Hf O O O O Hf Hf Hf O Hf Hf O Hf O O O Hf Hf Hf O O O Hf O Hf O O O O O O O O Hf O O O O O O Sr O Ac Ac O O Ac Ac Sr Ac O O O O O Ac", "tags": "1010011110010111110000110000100011111101010100100001000111101011010101002212212212222111212111222221221121112122122111121111221212211121211112221111111111111111111", "positions_angstrom": [[2.313, 5.081, 10.356], [8.64, 5.703, 7.425], [2.076, 9.707, 8.862], [5.654, 4.928, 6.615], [6.681, 10.021, 8.724], [5.352, 0.278, 8.364], [2.635, 5.669, 11.843], [9.271, 4.299, 13.534], [1.408, 4.695, 9.101], [6.353, 4.644, 8.061], [8.553, 8.902, 7.306], [4.053, 6.411, 11.884], [1.719, 0.686, 8.406], [10.119, 10.159, 12.042], [8.011, 5.408, 13.286], [9.158, 0.338, 10.959], [4.43, 9.676, 7.566], [3.081, 10.327, 11.629], [2.967, 1.622, 5.836], [2.766, 3.223, 5.525], [8.082, 9.222, 8.804], [2.188, 3.916, 7.894], [7.583, 8.174, 9.992], [2.4, 1.34, 11.324], [8.873, 7.211, 5.277], [7.969, 4.474, 8.271], [9.904, 9.843, 5.265], [2.728, 4.519, 6.479], [1.346, 1.693, 12.458], [0.227, 0.651, 5.806], [0.451, 7.987, 6.647], [4.494, 1.259, 5.343], [9.204, 1.948, 10.75], [9.266, 10.112, 9.486], [8.227, 4.33, 9.867], [3.368, 8.848, 8.485], [1.697, 1.459, 9.828], [5.565, 9.15, 11.76], [8.563, 2.838, 5.884], [1.547, 6.627, 12.541], [8.208, 5.837, 5.854], [4.702, 0.512, 9.827], [2.876, 1.287, 7.431], [8.737, 2.916, 14.079], [8.455, 3.114, 7.497], [5.592, 3.574, 5.749], [5.505, 3.741, 12.66], [9.53, 8.482, 6.093], [0.432, 0.506, 7.422], [6.58, 5.996, 5.806], [1.726, 0.815, 5.144], [8.336, 6.975, 15.336], [4.114, 5.325, 6.74], [0.811, 6.047, 8.433], [7.326, 1.817, 5.468], [7.185, 8.95, 11.474], [5.98, 7.126, 14.119], [4.373, 9.757, 10.837], [7.179, 6.164, 14.529], [1.43, 6.865, 7.181], [3.988, 3.222, 12.79], [1.761, 5.754, 6.03], [9.514, 3.506, 10.588], [0.184, 3.751, 9.526], [8.563, 4.352, 5.198], [2.793, 4.372, 12.862], [5.712, 1.647, 7.582], [4.078, 8.472, 9.879], [5.797, 2.002, 6.011], [7.912, 8.013, 12.504], [2.737, 7.598, 7.811], [9.898, 2.016, 5.502], [8.639, 2.997, 21.772], [10.112, 9.996, 23.156], [7.422, 8.161, 19.973], [10.114, 2.996, 23.156], [2.275, 8.246, 22.053], [6.726, 6.351, 17.657], [0.908, 4.744, 23.524], [3.388, 6.496, 21.769], [3.633, 2.378, 11.436], [6.109, 6.498, 21.575], [8.967, 1.247, 23.585], [3.716, 4.746, 23.583], [8.637, 6.499, 21.772], [4.987, 4.379, 19.266], [6.514, 2.976, 19.374], [0.517, 0.41, 13.811], [0.908, 8.246, 23.527], [1.47, 6.916, 17.766], [6.108, 9.996, 21.575], [5.039, 10.16, 19.685], [4.713, 8.142, 19.659], [0.504, 6.816, 19.471], [0.862, 2.995, 21.568], [6.156, 1.246, 23.532], [3.39, 2.996, 21.768], [8.968, 8.248, 23.585], [4.862, 2.995, 23.159], [3.316, 10.033, 18.628], [7.526, 1.247, 22.06], [3.715, 1.247, 23.582], [6.386, 9.954, 18.353], [3.981, 8.571, 16.351], [7.527, 4.747, 22.058], [8.697, 10.017, 17.357], [5.927, 6.503, 19.476], [1.246, 10.131, 19.349], [0.859, 9.995, 21.569], [7.398, 4.746, 19.926], [0.86, 6.496, 21.57], [8.969, 4.749, 23.584], [8.369, 9.907, 19.283], [7.524, 8.247, 22.062], [2.277, 4.744, 22.053], [2.076, 1.488, 19.951], [3.22, 7.934, 18.091], [3.342, 3.113, 19.062], [9.596, 2.709, 17.554], [4.859, 9.996, 23.159], [2.044, 8.198, 19.945], [5.658, 0.285, 15.27], [10.138, 4.98, 19.126], [5.107, 4.933, 16.92], [2.276, 1.246, 22.052], [10.113, 6.496, 23.156], [10.064, 8.594, 19.385], [6.157, 4.745, 23.529], [3.784, 5.558, 15.515], [4.86, 6.495, 23.159], [6.112, 2.995, 21.574], [10.109, 0.855, 16.782], [6.72, 3.354, 17.407], [1.641, 2.931, 17.878], [3.715, 8.246, 23.581], [4.825, 1.719, 19.443], [0.908, 1.247, 23.524], [7.494, 1.22, 19.972], [4.26, 6.292, 18.127], [10.102, 0.874, 19.268], [0.336, 3.006, 19.324], [3.387, 9.996, 21.769], [8.636, 9.997, 21.772], [6.156, 8.246, 23.534], [3.97, 3.26, 17.05], [9.822, 4.232, 11.981], [2.12, 4.468, 19.951], [3.347, 0.5, 16.242], [10.319, 5.036, 14.523], [2.023, 3.854, 15.452], [6.436, 2.373, 14.71], [7.632, 10.51, 11.435], [3.835, 2.453, 14.21], [3.594, 7.604, 14.137], [6.762, 8.981, 16.158], [6.254, 5.722, 11.494], [10.084, 7.64, 13.532], [1.447, 9.224, 14.145], [1.095, 10.178, 17.371], [1.106, 1.54, 15.39], [9.409, 10.61, 14.946], [6.615, 4.904, 15.387], [8.67, 4.922, 17.157]]}, "run_times": ["melt and quench of 2 cells with the learned potential PET-MAD, 64 runs (163 atoms): 2,123 to 6,211 s each on 4 vCPUs (AMD EPYC, Intel Xeon).", "r²SCAN relaxation, 128 runs (163 atoms): 343 to 2,501 s each on 16 vCPUs (AMD EPYC, Intel Xeon).", "HSE06 single point, 4 runs (163 atoms): 776 to 2,224 s each on 16 vCPUs (AMD EPYC, Intel Xeon)."]}